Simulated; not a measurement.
{"formula": "EuNiOSe", "space_group": "P4/nmm", "property": "band gap", "method": {"name": "HSE06, without phonons or spin–orbit coupling", "program": "dft", "known_error": "In our tests HSE06 and r²SCAN disagreed on which magnets are half-metals, as on Co₂MnSi and Co₂FeSi, and we have no test of one spin's gap against measurement."}, "notes": ["HSE06 exaggerates a metal's splitting of the spins, and can make a half-metal of one that really has no such gap, or no moments.", "The calculation keeps the crystal's symmetry, so it could miss a gap that needs orbitals or charges to order, or atoms to pair.", "The remaining notes are on the crystal's structure and ground state.", "r²SCAN can make the volume of a compound of divalent Eu 5% too small. It also binds trivalent Eu too weakly, by about 0.6 eV for each Eu atom beyond its usual error, in our test against measurement.", "r²SCAN can give a metal moments that are too large, or that the real one lacks, and can choose the wrong order."], "caution": "The crystal's structure or ground state is in some doubt; see the notes after the results.", "structure": {"origin_choice": 2, "cell": {"a": 3.937, "c": 8.808}, "sites": [["Eu", "2c", 0.25, 0.25, 0.3689], ["Ni", "2a", 0.75, 0.25, 0], ["O", "2b", 0.75, 0.25, 0.5], ["Se", "2c", 0.25, 0.25, 0.8394]], "relaxed_in": "r²SCAN", "starting_structure": "a guess, made by putting other elements into another crystal's structure, and relaxing or resizing it with learned potentials"}, "values": {"band_gap_eV": 0.0, "gap_of_one_spin_eV": 2.57}, "ground_state": {"method": "r²SCAN", "program": "dft", "energy_above_hull_meV_per_atom": 26, "band_gap_eV": 0.0, "magnetic_order": "ferrimagnetic"}, "notes_on_the_results": {"notes": ["The bands touch, cross or nearly do, so any gap is under 0.05 eV.", "The band edges aren't followed once the gap has closed, so how far the bands overlap or have crossed is unknown.", "It is a half-metal in HSE06: the minority spin has a gap of 2.57 eV, with the Fermi level about 0.2 eV above the gap's lower edge.", "In r²SCAN it isn't a half-metal.", "The remaining notes are on the crystal's structure and ground state.", "Its Eu has a moment of about 6 μB, which marks it as trivalent, or nearly so. The real trivalent ion has no moment in its ground state, since its orbital moment, which is left out here, cancels its spin. r²SCAN also puts its one empty majority-spin 4f level at or just above the Fermi level, which closes any real gap or makes it far too narrow.", "r²SCAN puts europium's filled 4f states too high, which often closes a gap, and then makes its magnetic order unreliable. In that functional the crystal's electrons nearly fill whole bands, so the real one may well be a semiconductor."]}, "run_times": {"this_property": ["HSE06 single point with band energies, 2 runs (8 atoms, 147 k-points, bands at 11 k-points, spin-polarised): 65 to 76 s each on 16 vCPUs (Intel Xeon).", "PBEsol+U single point, 2 runs (8 atoms, 16 k-points, spin-polarised): 6 to 7 s each on 4 vCPUs (Intel Xeon).", "PBEsol+U search for the lowest filling of the orbitals (8 atoms, 16 k-points, spin-polarised, light settings): 42 s on 4 vCPUs (Intel Xeon).", "Together these used 41 vCPU-minutes."]}}